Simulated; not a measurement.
{"formula": "Zr3AuIn2", "space_group": "P4/mmm", "property": "electric field gradients and quadrupole couplings", "method": {"name": "r²SCAN", "program": "dft", "known_error": "These runs use's own PAW data, which differ from the ground state's."}, "notes": ["The gradients are for atoms at rest. Vzz is the tensor's principal value of largest size. A coupling is the size of eQVzz/h, for the isotope's tabulated quadrupole moment Q (Stone, IAEA, INDC(NDS)-0833, 2021). A site's number counts its element's sites in the structure's order.", "Spin–orbit coupling is left out, which can move the gradients at and beside Au and In. In our tests it moved some heavy elements' by next to nothing, and Bi's in Bi₂Se₃ by over half."], "caution": "Some of these results are doubtful; see the notes after them.", "values": {"sites": {"Zr1": {"Vzz_1e21_V_per_m2": 5.26, "asymmetry": 0.0, "isotope": "91Zr", "quadrupole_coupling_size_MHz": 22.4, "highest_NQR_line_MHz": 6.72}, "Zr2": {"Vzz_1e21_V_per_m2": 2.88, "asymmetry": 0.0, "isotope": "91Zr", "quadrupole_coupling_size_MHz": 12.3, "highest_NQR_line_MHz": 3.68}, "Au": {"Vzz_1e21_V_per_m2": -18.1, "asymmetry": 0.0, "Vzz_axis": "along c", "isotope": "197Au", "quadrupole_coupling_size_MHz": 240, "highest_NQR_line_MHz": 120}, "In": {"Vzz_1e21_V_per_m2": -14.7, "asymmetry": 0.0, "isotope": "115In", "quadrupole_coupling_size_MHz": 274, "highest_NQR_line_MHz": 45.7}}}, "structure": {"cell": {"a": 3.137, "c": 12.85}, "sites": [["Zr", "1a", 0, 0, 0], ["Zr", "2g", 0, 0, 0.3459], ["Au", "1d", 0.5, 0.5, 0.5], ["In", "2h", 0.5, 0.5, 0.173]], "relaxed_in": "r²SCAN", "starting_structure": "a calculated one from the Alexandria database"}, "ground_state": {"method": "r²SCAN", "program": "dft", "energy_above_hull_meV_per_atom": 13, "magnetic_order": "none"}, "notes_on_the_results": {"notes": ["By Löwdin's projections in the DFT code, Au's d orbitals hold 9.53 electrons, and dxy + dx²−y² − (dxz + dyz)/2 − dz² is +0.05, with z along the axis of Vzz. These counts move charge from anions to cations, so they compare only between sites with like neighbours, and to about 0.03 electron. A positive imbalance makes Vzz more positive, but uneven p orbitals, which aren't counted, often outweigh it.", "The gradient at Au is less sure than the known error says. Those of linear gold(I) were 11 to 38% too small, and those of square-planar gold(III) up to 1.9 mm/s off, most of all where the measured one is near zero.", "At Zr1, Zr2 and In, a coarser mesh of k-points may change the gradient by up to a quarter, or by 0.04 × 10²¹ V/m² where it is small."]}, "run_times": {"this_property": ["r²SCAN single point with electric field gradients (6 atoms, 3,136 k-points): 84 s on 4 vCPUs (Intel Xeon).", "r²SCAN single point with electric field gradients on a coarser k-mesh as a check (6 atoms, 1,452 k-points): 22 s on 4 vCPUs (Intel Xeon).", "r²SCAN single point (6 atoms, 676 k-points): 17 s on 4 vCPUs (AMD EPYC).", "Together these used 8.2 vCPU-minutes."]}}